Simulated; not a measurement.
{"series": "decomposition of an adsorbed fragment, as the crystal changes (reaction: GeH₃* → GeH₂* + H*; face: (001)-2×1; cover of the other sites: none; site: the two atoms of one dimer; other atom's group: H; strain: strained by −1.5% in its plane)", "what_changes": "the crystal", "about": "These values are gathered from the members' own records, and the series may have further members that aren't given here. A pair of members is compared in the methods that have both. The methods disagree on it if two put it in opposite orders, each by more than any stated margin, and it's otherwise too close to tell if one is within that margin. Signs are counted likewise. A percentage is null where the mean size is within the margin. Agreement between methods doesn't show that they're right.", "quantities": [{"quantity": "the reaction energy, in eV", "methods_and_checks": ["Plane-wave PAW DFT on slabs in the DFT code, with no zero-point terms. A learned potential proposed the structures, r²SCAN+rVV10 converged them, and any other method is a single point on those. This sort of step missed our check against measurements. Against a barrier that we estimated from the measured lifetime of SiH₃ on Si(001) and an assumed prefactor, with zero-point terms added and the lowest of our mechanisms, r²SCAN+rVV10 was 0.34 eV too low (36% of its size). On the same structures the error was 0.34 eV (37%) in HSE06-D3(BJ), 0.53 eV (56%) in rev-vdW-DF2, 0.40 eV (43%) in RPBE. RPBE has no dispersion term, so can put a state that dispersion binds, as it does a large adsorbed molecule, far too high. The methods' agreement is therefore also counted without it."], "members": [{"member": "Ge, at the two atoms of one dimer (Ge–GeH₃ and Ge–H)", "note": "Its own record lists a doubt.", "r²SCAN+rVV10": -0.46, "HSE06-D3(BJ)": -0.39, "rev-vdW-DF2": -0.28, "RPBE": -0.19}, {"member": "Si, at the two atoms of one dimer (Si–GeH₃ and Si–H)", "note": "Its own record lists a doubt.", "r²SCAN+rVV10": -1.07, "HSE06-D3(BJ)": -1.02, "rev-vdW-DF2": -0.95, "RPBE": -0.86}], "agreement": {"margin": 0.03, "all methods but RPBE": {"on_each_member's_sign": {"agree": 2, "disagree": 0}, "on_each_pair's_order": {"agree": 1, "disagree": 0}}, "all methods": {"on_each_member's_sign": {"agree": 2, "disagree": 0}, "on_each_pair's_order": {"agree": 1, "disagree": 0}}, "HSE06-D3(BJ) against r²SCAN+rVV10": {"on_each_member's_sign": {"agree": 2, "disagree": 0}, "on_each_pair's_order": {"agree": 1, "disagree": 0}, "mean_difference": 0.06, "mean_absolute_difference_as_percent_of_the_mean_size": 7.8, "mean_absolute_difference_in_changes_between_members_as_percent_of_their_mean_size": 3.3}, "rev-vdW-DF2 against r²SCAN+rVV10": {"on_each_member's_sign": {"agree": 2, "disagree": 0}, "on_each_pair's_order": {"agree": 1, "disagree": 0}, "mean_difference": 0.15, "mean_absolute_difference_as_percent_of_the_mean_size": 19.6, "mean_absolute_difference_in_changes_between_members_as_percent_of_their_mean_size": 9.8}, "RPBE against r²SCAN+rVV10": {"on_each_member's_sign": {"agree": 2, "disagree": 0}, "on_each_pair's_order": {"agree": 1, "disagree": 0}, "mean_difference": 0.24, "mean_absolute_difference_as_percent_of_the_mean_size": 31.4, "mean_absolute_difference_in_changes_between_members_as_percent_of_their_mean_size": 9.8}}}]}